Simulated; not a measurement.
{"material": "amorphous SiO₂/largely crystalline HfO₂ with an oxide layer of 50% B and 50% Y", "family": "dipole layers between amorphous silica and largely crystalline hafnia", "design": {"dopant": "B", "codopant": "Y", "share": 50}, "added_cations_1e14_per_cm2": {"B": 3.63, "Y": 3.63}, "method": "Learned potentials made this structure. NEP89 quenched the two films, and PET-MAD relaxed them, and then, with every mass set to 25 u, melted the middle of the stack at 5000 K, held it at 3200 K for 4.5 ps, cooled it to 1400 K in 9 ps and then to 100 K, and relaxed it. r²SCAN at 500 eV (PAW, Γ point, dipole correction) then relaxed it for up to 12 steps, towards 0.12 eV/Å. Atoms tagged 0 stayed where the potentials put them, and those tagged 2 moved as one body. The undoped stacks' and crystalline oxides' values were calculated beforehand in the DFT code, with the same PAW files. A threshold shift is the vacuum step of a blank, which is the same stack with a layer of HfO₂, less this stack's.", "check_against_measurements": "This method missed its check: for six elements, differences between mean shifts were 0.32 V off, where 0.25 was allowed and predicting no change gives 0.44. That supports a large change's direction, and not its size. The other quantities are unchecked. No measured shift was compared for B. Measured with Y alone, in other stacks: −0.14 V for 0.1 nm of its oxide, and −0.22 V for 0.7 nm (Zheng et al., IEEE Transactions on Electron Devices, 2022).", "limits": "There is no silicon channel, gate metal or fixed charge, and the layer was put at the interface by hand. The potentials have no explicit long-range electrostatics. PET-MAD's energies favour large dipoles more than r²SCAN's do, so it probably exaggerates differences between layers. The slab's free faces can set its gap. The melt's height is fixed by an assumed volume for each oxide, which the added thickness mostly repeats.", "note": "This is one small glass. Its step scatters from glass to glass by 0.6 to 1.2 V, depending on the layer, so only the mean of many is a prediction. A state's shares are as the DFT code divides it among the atoms, and another division would give other shares.", "zero_of_the_shifts": "The blank only adds HfO₂ to HfO₂, which should shift nothing, yet its vacuum step lies 0.26 ± 0.05 V from that of the stack with no layer, for an unknown cause. So the zero of these shifts is unsure by about that much, and those from the blank were mostly more negative than the measured ones. This layer's mean shift is negative from the blank and positive from the stack with no layer, so the calculation doesn't show which way it moves a threshold.", "threshold_shift_of_all_cells_V": {"mean": -0.194, "standard_error": 0.08, "cells": 128, "mean_from_the_stack_with_no_layer": 0.071}, "r2SCAN": {"vacuum_step_hafnia_less_silica_eV": -1.585, "slab_gap_eV": 4.511, "highest_filled_state_shares": {"O": 0.95, "Si": 0.03, "Hf": 0.0, "Y": 0.02, "B": 0.0}, "lowest_empty_state_shares": {"O": 0.39, "Si": 0.0, "Hf": 0.61, "Y": 0.0, "B": 0.0}, "threshold_shift_V": 0.295, "largest_force_left_eV_per_angstrom": 0.467, "dopants": {"B": {"effective_coordination_number": 2.72, "oxygen_bond_angstrom": 1.346, "share_of_its_oxygens_on_Si": 0.09, "share_of_its_oxygens_on_Hf": 0.73}, "Y": {"effective_coordination_number": 4.92, "oxygen_bond_angstrom": 2.254, "share_of_its_oxygens_on_Si": 0.35, "share_of_its_oxygens_on_Hf": 0.6}}, "Si_O_Si_bridges": 44, "oxygens_on_one_Si": 8, "O_O_bonds": 0}, "structure_from_the_learned_potentials": {"cell_angstrom": [10.5, 10.5, 29.0], "elements": "O Si O Si O O O Si Si Si Si O O O O O O O Si O O O O O O O O Si Si O O O Si Si Si Si O O O O O Si O Si Si O O Si O O O Si Si Si O O Si O O O O O O O O O O Si Si O O Si O O O Hf Hf O O O O Hf Hf O O Hf O O O Hf Hf O Hf O O O O O O Hf Hf Hf O Hf Hf O O O O O O O O O Hf Hf Hf O O O O Hf Hf O O O Hf O O Hf O Hf Hf O Hf O O O O Hf O O O O O O O O O Y B O Y B O O O Y B B O O O Y", "tags": "00011100100010000111001100100010110000110000111000011111110011111011111012211122112222122111112111222211121111111112222122222211112121212212222211111111111111111111", "positions_angstrom": [[5.39, 8.342, 5.891], [2.246, 3.444, 5.975], [2.34, 6.485, 7.959], [3.515, 9.153, 10.875], [8.964, 4.993, 10.588], [8.447, 0.16, 12.835], [1.194, 2.421, 5.258], [0.856, 8.887, 6.474], [8.952, 3.893, 9.383], [4.861, 2.137, 6.59], [2.404, 6.354, 6.33], [0.125, 1.775, 7.583], [0.338, 10.102, 13.211], [1.341, 10.381, 6.036], [5.27, 7.155, 8.207], [6.27, 3.005, 6.602], [5.158, 4.375, 8.45], [3.424, 2.987, 10.336], [2.659, 1.581, 10.758], [9.877, 0.335, 10.662], [3.773, 2.955, 5.683], [7.704, 4.504, 8.485], [8.319, 2.43, 14.557], [6.034, 3.337, 13.476], [3.962, 6.274, 5.961], [1.108, 8.76, 8.071], [2.465, 8.101, 10.162], [6.443, 4.4, 7.454], [5.823, 9.786, 6.505], [7.312, 9.922, 5.916], [7.389, 0.135, 10.321], [1.628, 7.661, 5.735], [7.404, 7.468, 11.409], [6.318, 2.549, 12.008], [0.986, 2.712, 8.563], [5.941, 8.342, 9.062], [6.418, 5.698, 6.462], [5.719, 9.681, 8.134], [3.367, 0.189, 10.298], [10.196, 2.148, 12.761], [4.353, 1.982, 8.141], [0.433, 1.247, 6.079], [5.031, 0.62, 6.031], [8.786, 10.09, 6.469], [9.96, 0.57, 12.277], [4.984, 8.657, 10.358], [3.317, 9.214, 12.474], [1.553, 7.498, 8.973], [9.752, 8.802, 6.206], [9.444, 0.815, 5.617], [1.853, 4.984, 5.64], [6.746, 2.824, 14.931], [10.004, 6.224, 10.909], [7.118, 10.372, 11.896], [0.628, 5.81, 11.978], [2.516, 3.744, 16.47], [8.928, 3.09, 13.145], [5.844, 2.93, 10.524], [0.121, 3.906, 9.21], [8.699, 10.322, 8.084], [7.275, 7.784, 9.791], [8.623, 5.608, 17.802], [7.914, 2.791, 11.928], [0.224, 6.796, 9.579], [1.389, 1.741, 9.767], [2.088, 3.343, 7.574], [6.815, 4.122, 15.869], [8.718, 0.658, 9.513], [4.685, 3.08, 9.34], [6.668, 6.276, 12.146], [8.624, 2.277, 9.364], [5.295, 6.881, 6.605], [6.929, 8.818, 12.266], [7.753, 0.546, 23.738], [7.424, 9.296, 21.925], [5.032, 6.032, 19.582], [10.148, 2.046, 16.194], [0.865, 7.505, 20.062], [10.193, 0.551, 23.688], [4.896, 9.302, 21.729], [9.01, 4.654, 13.508], [1.975, 4.075, 18.364], [1.062, 4.046, 22.214], [2.502, 4.045, 23.74], [4.943, 7.55, 23.687], [8.898, 5.796, 23.314], [0.694, 3.934, 20.025], [7.752, 4.046, 23.742], [2.175, 2.296, 21.926], [9.871, 2.363, 19.54], [7.652, 7.452, 17.499], [3.922, 0.997, 16.556], [7.314, 4.102, 18.094], [7.583, 7.368, 15.43], [2.502, 0.545, 23.74], [5.927, 1.573, 15.49], [10.439, 7.34, 14.553], [0.566, 0.66, 20.137], [7.425, 2.297, 21.927], [3.647, 5.795, 23.315], [3.648, 9.294, 23.314], [6.312, 4.047, 22.215], [9.19, 0.114, 18.44], [9.833, 5.848, 19.491], [10.342, 9.275, 19.589], [2.174, 9.296, 21.926], [6.23, 0.593, 20.124], [0.747, 5.705, 18.055], [9.037, 7.364, 11.614], [3.983, 7.807, 19.217], [8.631, 4.037, 19.771], [3.027, 2.469, 19.008], [5.65, 2.31, 17.722], [3.305, 5.397, 18.84], [4.881, 2.026, 19.608], [1.061, 0.546, 22.214], [8.898, 2.296, 23.316], [10.193, 4.051, 23.684], [10.147, 2.303, 21.73], [6.164, 5.907, 17.944], [7.753, 7.546, 23.739], [1.062, 7.546, 22.212], [8.898, 9.296, 23.314], [2.502, 7.544, 23.738], [10.146, 9.305, 21.728], [10.146, 5.805, 21.729], [5.354, 9.281, 19.482], [5.883, 3.975, 19.834], [1.284, 0.857, 15.931], [0.309, 5.617, 13.885], [2.175, 5.794, 21.925], [2.32, 0.788, 17.828], [6.312, 7.546, 22.214], [1.387, 9.493, 18.223], [6.311, 0.545, 22.213], [9.219, 8.766, 16.911], [7.425, 5.795, 21.928], [10.193, 7.551, 23.685], [6.285, 7.528, 20.186], [3.647, 2.295, 23.316], [4.897, 2.302, 21.731], [4.942, 4.05, 23.687], [4.943, 0.548, 23.686], [4.896, 5.805, 21.73], [8.999, 0.35, 16.014], [0.713, 2.265, 17.965], [8.946, 7.703, 19.261], [8.779, 2.69, 17.624], [5.997, 0.97, 12.343], [9.077, 8.896, 14.617], [3.759, 7.086, 15.366], [4.687, 6.514, 14.753], [2.38, 0.07, 13.838], [5.125, 1.609, 16.628], [2.123, 5.178, 14.607], [6.418, 8.958, 17.869], [3.906, 0.177, 19.073], [6.66, 5.818, 14.225], [9.085, 10.106, 17.173], [1.771, 4.182, 15.448], [0.423, 3.73, 15.258], [2.927, 7.762, 16.036], [2.403, 1.532, 12.34], [2.191, 7.413, 18.162]]}, "structure_after_r2SCAN": {"cell_angstrom": [10.5, 10.5, 29.0], "elements": "O Si O Si O O O Si Si Si Si O O O O O O O Si O O O O O O O O Si Si O O O Si Si Si Si O O O O O Si O Si Si O O Si O O O Si Si Si O O Si O O O O O O O O O O Si Si O O Si O O O Hf Hf O O O O Hf Hf O O Hf O O O Hf Hf O Hf O O O O O O Hf Hf Hf O Hf Hf O O O O O O O O O Hf Hf Hf O O O O Hf Hf O O O Hf O O Hf O Hf Hf O Hf O O O O Hf O O O O O O O O O Y B O Y B O O O Y B B O O O Y", "tags": "00011100100010000111001100100010110000110000111000011111110011111011111012211122112222122111112111222211121111111112222122222211112121212212222211111111111111111111", "positions_angstrom": [[5.39, 8.342, 5.891], [2.246, 3.444, 5.975], [2.34, 6.485, 7.959], [3.536, 9.106, 10.873], [8.964, 4.989, 10.561], [8.502, -0.002, 12.731], [1.194, 2.421, 5.258], [0.856, 8.887, 6.474], [8.953, 3.884, 9.357], [4.861, 2.137, 6.59], [2.404, 6.354, 6.33], [0.125, 1.775, 7.583], [0.39, 9.9, 13.044], [1.341, 10.381, 6.036], [5.27, 7.155, 8.207], [6.27, 3.005, 6.602], [5.158, 4.375, 8.45], [3.551, 2.934, 10.431], [2.7, 1.55, 10.797], [9.943, 0.346, 10.58], [3.773, 2.955, 5.683], [7.704, 4.504, 8.485], [8.111, 2.278, 14.284], [5.969, 3.304, 13.095], [3.962, 6.274, 5.961], [1.108, 8.76, 8.071], [2.48, 8.076, 10.153], [6.443, 4.4, 7.454], [5.823, 9.786, 6.505], [7.312, 9.922, 5.916], [7.45, 0.069, 10.27], [1.628, 7.661, 5.735], [7.41, 7.41, 11.322], [6.379, 2.43, 11.744], [0.986, 2.712, 8.563], [5.941, 8.342, 9.062], [6.418, 5.698, 6.462], [5.719, 9.681, 8.134], [3.374, 0.145, 10.317], [10.164, 1.985, 12.823], [4.353, 1.982, 8.141], [0.433, 1.247, 6.079], [5.031, 0.62, 6.031], [8.786, 10.09, 6.469], [10.016, 0.432, 12.201], [5.01, 8.635, 10.357], [3.406, 9.076, 12.469], [1.553, 7.498, 8.973], [9.752, 8.802, 6.206], [9.444, 0.815, 5.617], [1.853, 4.984, 5.64], [6.503, 2.64, 14.538], [10.011, 6.204, 10.894], [7.154, 10.261, 11.823], [0.622, 5.766, 11.961], [2.557, 3.172, 15.924], [8.89, 2.996, 12.991], [5.988, 2.764, 10.251], [0.121, 3.906, 9.21], [8.699, 10.322, 8.084], [7.314, 7.791, 9.726], [8.528, 5.352, 17.267], [7.982, 2.68, 11.713], [0.217, 6.806, 9.576], [1.467, 1.792, 9.771], [2.088, 3.343, 7.574], [6.553, 3.906, 15.509], [8.751, 0.659, 9.477], [4.696, 3.061, 9.305], [6.668, 6.157, 11.924], [8.647, 2.268, 9.28], [5.295, 6.881, 6.605], [6.908, 8.721, 12.21], [7.686, 0.244, 23.063], [7.358, 8.994, 21.249], [4.852, 5.769, 18.92], [9.956, 1.808, 15.654], [0.814, 7.18, 19.353], [10.127, 0.248, 23.012], [4.83, 9.0, 21.053], [8.964, 4.545, 13.398], [1.88, 3.77, 17.74], [0.996, 3.744, 21.538], [2.436, 3.742, 23.065], [4.877, 7.248, 23.011], [8.832, 5.494, 22.638], [0.622, 3.709, 19.407], [7.686, 3.744, 23.067], [2.109, 1.994, 21.25], [9.695, 2.052, 18.945], [7.526, 7.238, 17.195], [3.631, 0.616, 15.967], [7.211, 3.885, 17.571], [7.666, 7.193, 15.124], [2.436, 0.243, 23.064], [5.571, 1.381, 14.857], [10.593, 7.175, 14.676], [0.665, 0.331, 19.398], [7.358, 1.995, 21.251], [3.581, 5.493, 22.639], [3.582, 8.992, 22.638], [6.246, 3.745, 21.54], [8.953, 0.081, 18.158], [9.815, 5.505, 18.888], [10.229, 8.904, 18.894], [2.108, 8.994, 21.25], [6.095, 0.293, 19.469], [0.658, 5.383, 17.346], [9.038, 7.334, 11.633], [3.822, 7.524, 18.486], [8.554, 3.745, 19.234], [2.855, 2.206, 18.538], [5.382, 1.931, 17.104], [3.232, 5.129, 18.004], [4.727, 1.725, 18.982], [0.995, 0.244, 21.539], [8.832, 1.994, 22.64], [10.127, 3.749, 23.008], [10.081, 2.001, 21.054], [6.062, 5.703, 17.354], [7.687, 7.244, 23.064], [0.996, 7.244, 21.536], [8.832, 8.994, 22.639], [2.436, 7.242, 23.062], [10.08, 9.003, 21.053], [10.08, 5.502, 21.053], [5.17, 9.014, 18.843], [5.772, 3.702, 19.19], [0.99, 0.518, 15.567], [0.297, 5.477, 13.852], [2.108, 5.492, 21.25], [2.042, 0.486, 17.451], [6.246, 7.244, 21.538], [1.258, 9.117, 17.57], [6.245, 0.243, 21.538], [9.16, 8.67, 16.84], [7.359, 5.493, 21.252], [10.127, 7.249, 23.009], [6.16, 7.261, 19.484], [3.581, 1.993, 22.64], [4.831, 1.999, 21.056], [4.876, 3.748, 23.011], [4.877, 0.245, 23.01], [4.83, 5.502, 21.055], [8.724, 0.116, 15.688], [0.521, 2.069, 17.404], [8.815, 7.323, 18.894], [8.595, 2.453, 17.065], [6.055, 0.891, 12.205], [9.184, 8.693, 14.4], [3.788, 7.481, 14.658], [4.701, 6.723, 14.252], [2.459, -0.096, 13.86], [4.813, 1.285, 16.023], [2.155, 4.983, 14.405], [6.298, 8.797, 17.264], [3.718, -0.094, 18.523], [6.588, 5.704, 13.983], [8.827, 10.013, 16.907], [1.813, 3.829, 15.032], [0.421, 3.506, 14.896], [2.905, 8.157, 15.275], [2.395, 1.457, 12.361], [2.08, 7.107, 17.292]]}, "run_times": ["melt and quench of 2 cells with the learned potential PET-MAD, 64 runs (164 atoms): 2,114 to 5,485 s each on 4 vCPUs (AMD EPYC, Intel Xeon).", "r²SCAN relaxation, 128 runs (164 atoms): 118 to 1,173 s each on 16 vCPUs (AMD EPYC, Intel Xeon).", "HSE06 single point, 4 runs (164 atoms): 602 to 1,145 s each on 16 vCPUs (Intel Xeon)."]}